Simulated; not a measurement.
{"material": "amorphous TiO₂", "defect": "Si in place of O", "method": "These results are calculated by density functional theory, in the hybrid HSE06 unless a key names another functional. The film is modelled by 6 periodic cells, with no surface, which were chosen from 8 for a low energy and a wide gap. First the learned potential PET-MAD-S 1.6 quenched them from the melt at about 50 K/ps, with springs to keep hot anions from pairing. r²SCAN then aged each by keeping whichever of over 100 local disturbances lowered it, and r²SCAN+rVV10 relaxed it to zero stress. Plain r²SCAN then relaxed its atoms once more. Each site is a random O atom of a cell. The film only relaxes about the defect, and isn't melted or annealed with it, so an impurity that was there during growth may be bonded otherwise. Our plane-wave PAW DFT code relaxed each charge at fixed volume and spin, first in r²SCAN (500 eV) from distorted starts and from the neighbouring charges' structures, and then in HSE06 (450 eV) from the best of those, at Γ. Spin–orbit coupling and zero-point motion are left out. Charged cells have Kumagai and Oba's correction, and vertical levels that of Gake et al., both in our own code, with the film's dielectric constants from perturbation theory in r²SCAN, at Γ in one to three of its cells. A carrier that is trapped away from the defect gets a point charge of its own, even in a neutral cell. Where such a neutral has one pair and no spin, the defect's point charge is shifted by the dipole of the ions' moves. With a distant carrier the correction is rough, and can be off by more than the error stated below.", "known_error": "In our tests, mostly on vacancies, H and main-group guests in oxides and nitrides, a site's thermodynamic level in HSE06 moved by 0.05 eV in VASP at the same structures (root mean square), by 0.2 in a cell four times as large, and by 0.2 with 60% more starts, which moved a mean of six sites by 0.1. Most hardly moved, and a few by 1 eV or more. Those starts moved HSE06's vertical levels by 0.4 eV, and formation energies in both HSE06 and r²SCAN by 0.2, apart from two sites in Si₃N₄. Where we compared them, HSE06's gaps of such cells lay from about 1.5 eV under measured ones (SiO₂ and AlN) to about 1 over (Nb₂O₅), so whether a level near an edge is in a real film's gap isn't settled.", "check_against_measurements": "In HSE06, eleven vertical levels in amorphous oxides were 0.9 eV from measured absorption, photoemission and detrapping energies (root mean square), which misses our bar of 0.6, though an absorption also has the attraction that these leave out. The error in a change was 1.2 eV, against 2.1 for predicting none. HSE06's thermodynamic levels in two silicate glasses failed against redox potentials in melts: under 80% of pairs were in order, and changes were worse than predicting none. A melt compensates each charge and these cells don't, and the errors follow the defect's charge, by about 1 eV for each unit.", "definitions": "A level is the Fermi level at which two relaxed charges are equal in energy, whatever barrier lies between them. A vertical level keeps the atoms of its first charge, and has no attraction between electron and hole. Each method's edges are its own highest filled and lowest empty levels of the same cell with nothing added. They can be tail states, and they and the film's own traps can lie on the miscoordinated atoms that a fast quench leaves. U is the level at which a charge gains an electron less that at which it loses one. It is given only at sites where every carrier is on or beside the defect, so its mean needn't be the difference of the mean levels. A carrier counts as spread if under about half of it lies in a sphere of 15 atoms' volume. So small a cell can't hold a shallow, hydrogen-like state. A state with no unpaired electron is spin-restricted. Each method has its own state of each charge, which is the lowest that it found before any correction, except that one with a spread carrier has to be 0.7 eV lower to count, and one with a carrier trapped elsewhere 0.5 eV. Charges that weren't tried can be lower, as the film itself can trap further carriers. A bond is any contact within 0.45 Å of the covalent radii's sum that no third atom bridges at over 80°. But two cations, or two anions, that have two N or O neighbours in common count as bonded only if they share a filled orbital near the gap. Formation energies have the Fermi level at the method's own valence edge, and exchange atoms with Si and O₂ molecules. They leave out what the glass itself gained, where undoing the defect shows a gain. An atom's spin or share is that in its Voronoi cell. Where a state lists contacts between the film's cations, two that have an N or O neighbour in common appear only if they share a filled orbital near the gap. A real bond can be missing from that list.", "charges_tried": ["+2", "+1", "0", "−1", "−2"], "site": "5 of 6", "place_angstrom": [-0.13, 4.94, 3.57], "bonds_of_the_O_that_was_there_in_r2scan": "Ti at 1.77, Ti at 1.85 Å", "the_host_cells_atoms_by_number_of_bonds_in_r2scan": {"O": {"2": 16, "3": 49, "4": 7}, "Ti": {"5": 12, "6": 21, "7": 3}}, "structure_before_relaxing_made_from_the_r2scan_host": {"lattice_angstrom": [[10.598, 0.088, -0.123], [0.089, 10.547, -0.091], [-0.128, -0.089, 11.126]], "positions_angstrom": {"O1": [3.13, 9.48, 5.54], "O2": [3.75, 8.34, 9.42], "O3": [0.63, 1.91, 8.08], "O4": [7.34, 2.26, 3.4], "O5": [7.53, 2.37, 9.15], "O6": [6.27, 10.16, 5.37], "O7": [8.81, 9.53, 0.02], "O8": [8.12, 7.13, 4.63], "O9": [8.92, 0.26, 5.01], "O10": [9.63, 1.46, 10.42], "O11": [5.44, 4.07, 9.72], "O12": [1.95, 5.38, 2.14], "O13": [6.67, 7.08, 6.96], "O14": [5.39, 8.2, 3.67], "O15": [3.64, 4.04, 0.66], "O16": [0.79, 0.66, 3.8], "O17": [9.02, 5.43, 6.49], "O18": [6.1, 1.52, 6.97], "O19": [10.34, 7.64, 5.94], "O20": [7.91, 5.31, 10.35], "O21": [2.17, 3.1, 3.22], "O22": [5.11, 6.12, 11.08], "O23": [2.23, 6.89, 5.01], "O24": [5.13, 3.42, 3.04], "O25": [3.52, 4.98, 4.67], "O26": [7.21, 5.79, 2.03], "O27": [8.35, 9.03, 6.47], "O28": [0.64, 10.0, 6.58], "O29": [6.01, 10.56, 2.42], "O30": [3.5, 0.93, 7.66], "O31": [9.66, 4.08, 8.82], "O32": [0.9, 4.98, 6.38], "O33": [2.56, 6.31, 10.87], "O34": [4.18, 6.16, 2.51], "O35": [1.37, 2.35, 0.89], "O36": [4.38, 1.67, 1.07], "O37": [5.25, 1.43, 9.38], "O38": [9.12, 7.21, 8.45], "O39": [0.69, 5.95, 9.11], "O40": [3.6, 5.98, 8.48], "O41": [7.16, 1.04, 0.64], "O42": [3.0, 0.09, 2.86], "O43": [9.89, 7.13, 0.0], "O44": [0.43, 8.78, 4.14], "O45": [6.05, 5.76, 4.3], "O46": [0.76, 10.27, 1.14], "O47": [2.78, 3.23, 9.5], "O48": [1.81, 7.35, 7.38], "O49": [5.58, 9.85, 10.35], "O50": [8.08, 4.43, 4.51], "O51": [7.53, 10.13, 8.44], "O52": [6.28, 7.63, 9.26], "O53": [3.29, 3.84, 7.0], "O54": [4.33, 6.8, 6.23], "O55": [10.52, 4.6, 0.42], "O56": [8.95, 1.49, 7.19], "O57": [2.75, 0.55, 10.2], "O58": [6.61, 8.27, 1.22], "O59": [4.0, 8.55, 0.94], "O60": [9.91, 2.73, 2.27], "O61": [2.97, 8.24, 3.13], "O62": [1.12, 8.0, 1.58], "O63": [0.93, 8.61, 9.83], "O64": [8.27, 8.79, 3.0], "O65": [1.73, 1.91, 5.9], "O66": [6.5, 4.29, 7.0], "O67": [9.08, 0.44, 2.24], "O68": [4.9, 9.3, 7.54], "O69": [9.97, 2.68, 5.0], "O70": [6.81, 3.5, 1.24], "O71": [4.1, 1.34, 4.84], "Ti72": [7.53, 0.26, 6.55], "Ti73": [-0.62, 4.42, 5.19], "Ti74": [2.81, 5.58, 6.51], "Ti75": [0.62, 4.04, 2.14], "Ti76": [2.39, 1.54, 4.17], "Ti77": [2.83, 2.16, 11.14], "Ti78": [10.36, 1.41, 0.96], "Ti79": [6.63, 4.93, 0.08], "Ti80": [4.56, 0.14, 6.1], "Ti81": [7.0, 7.32, 3.13], "Ti82": [5.91, 1.85, 1.92], "Ti83": [4.88, 7.5, 7.9], "Ti84": [9.0, 1.65, 3.63], "Ti85": [9.2, 8.66, 4.8], "Ti86": [9.77, 5.48, 10.18], "Ti87": [9.52, 2.36, 8.8], "Ti88": [4.16, 10.36, 9.14], "Ti89": [2.43, 2.4, 7.66], "Ti90": [1.58, 8.54, 5.8], "Ti91": [3.72, 4.79, 10.17], "Ti92": [6.8, 0.66, 9.95], "Ti93": [6.84, 4.29, 3.14], "Ti94": [7.78, 9.87, 1.47], "Ti95": [1.46, 9.57, 2.8], "Ti96": [2.67, 6.98, 1.54], "Ti97": [10.57, 8.75, 0.02], "Ti98": [10.46, 6.39, 7.28], "Ti99": [7.19, 5.58, 5.88], "Ti100": [4.5, 9.42, 2.48], "Ti101": [0.01, 1.09, 6.36], "Ti102": [2.07, 7.3, 9.3], "Ti103": [7.72, 8.19, 8.07], "Ti104": [3.97, 6.92, 4.31], "Ti105": [6.11, 2.94, 8.19], "Ti106": [3.55, 4.41, 2.94], "Ti107": [5.35, 7.99, 10.91], "Si108": [-0.13, 4.94, 3.57]}}, "gap_in_hse06_ev": 4.22, "gap_in_r2scan_ev": 2.98, "levels": [{"charges": "+2/+1", "above_valence_edge_in_hse06_ev": 3.41, "below_conduction_edge_in_hse06_ev": 0.81, "above_valence_edge_in_r2scan_ev": 2.7, "notes_on_hse06": ["Here a carrier lies mainly on the film's atoms beyond the defect's first neighbours at charge +2 and +1, in a trap that the film has anyway or that the defect made."]}, {"charges": "+1/0", "above_valence_edge_in_hse06_ev": null, "below_conduction_edge_in_hse06_ev": null, "notes_on_hse06": ["Here there is no value, as our model of point charges can't reliably place the carriers of charge 0."]}, {"charges": "0/−1", "above_valence_edge_in_hse06_ev": null, "below_conduction_edge_in_hse06_ev": null, "notes_on_hse06": ["Here there is no value, as our model of point charges can't reliably place the carriers of charge 0."]}, {"charges": "−1/−2", "above_valence_edge_in_hse06_ev": null, "below_conduction_edge_in_hse06_ev": null, "notes_on_hse06": ["Here there is no value, as our model of point charges can't reliably place the carriers of charge −2."]}, {"charges": "0/−2", "above_valence_edge_in_hse06_ev": null, "below_conduction_edge_in_hse06_ev": null, "notes_on_hse06": ["Here there is no value, as our model of point charges can't reliably place the carriers of charge 0 and −2."]}], "states_in_hse06": [{"charge": "+2", "unpaired_electrons": 2, "carriers": "some trapped elsewhere in the film", "lowest_of_the_charges_tried_at_fermi_levels": "unknown, as one charge has no reliable energy", "formation_energy_in_r2scan_ev": -1.03, "correction_included_in_hse06_ev": 0.32, "bonds_of_the_added_Si": "O at 1.63, O at 1.70, O at 1.71, Ti at 2.57 Å", "new_bonds_between_anions": ["O12–Si108 at 1.71 Å", "O23–Si108 at 1.63 Å", "O25–Si108 at 1.70 Å"], "atoms_with_most_spin": [{"atom": "Ti104", "spin": 0.86, "from_the_added_atom_angstrom": 3.0, "bonds": "O at 1.96, O at 2.01, O at 2.01, O at 2.06, O at 2.10, O at 2.16 Å"}, {"atom": "Ti98", "spin": 0.82, "from_the_added_atom_angstrom": 3.6, "bonds": "O at 1.93, O at 1.96, O at 2.08, O at 2.09, O at 2.11, O at 2.32, O at 2.62 Å"}], "other_minima": [{"uncorrected_energy_over_this_in_hse06_ev": 0.21, "unpaired_electrons": 2}, {"uncorrected_energy_over_this_in_hse06_ev": 0.28, "unpaired_electrons": 2}, {"uncorrected_energy_over_this_in_hse06_ev": 0.39, "unpaired_electrons": 2}, {"uncorrected_energy_over_this_in_hse06_ev": 1.21, "unpaired_electrons": 0}], "unpaired_electrons_tried_in_either_method": [0, 2], "starts": {"HSE06": 5, "r²SCAN": 20}, "largest_force_ev_per_angstrom": 0.039, "relaxed_positions_of_atoms_that_moved_over_0.15_angstrom": {"O1": [3.2, 9.04, 5.49], "O4": [7.47, 2.36, 3.47], "O6": [6.2, 10.13, 5.64], "O8": [7.95, 7.19, 4.56], "O11": [5.31, 3.99, 10.07], "O12": [1.65, 5.39, 2.64], "O13": [6.61, 7.24, 6.92], "O15": [3.21, 4.08, 0.9], "O16": [0.83, 0.64, 4.01], "O17": [8.99, 5.21, 6.31], "O18": [6.49, 1.88, 6.76], "O19": [10.31, 7.47, 5.88], "O21": [2.32, 2.96, 3.08], "O23": [1.95, 6.87, 4.85], "O25": [3.07, 4.69, 4.74], "O26": [6.96, 5.86, 2.07], "O30": [3.37, 0.63, 7.59], "O32": [1.53, 4.87, 6.92], "O33": [2.53, 6.38, 11.03], "O34": [4.03, 6.14, 2.72], "O35": [1.38, 2.15, 0.7], "O36": [4.54, 1.79, 0.87], "O37": [5.22, 1.34, 9.11], "O40": [3.64, 5.83, 8.62], "O45": [6.37, 5.04, 4.63], "O48": [1.74, 7.59, 7.55], "O50": [8.89, 4.66, 3.52], "O53": [3.96, 3.37, 7.28], "O54": [4.29, 6.58, 6.3], "O55": [10.7, 4.62, 0.28], "O58": [6.69, 8.34, 1.12], "O60": [10.21, 2.74, 2.2], "O61": [2.95, 8.39, 3.11], "O63": [0.93, 8.62, 9.99], "O65": [1.84, 2.04, 5.99], "O66": [6.44, 4.59, 7.38], "O68": [4.84, 9.15, 7.59], "O70": [6.97, 3.51, 1.27], "O71": [4.02, 1.07, 4.91], "Ti73": [-0.71, 4.38, 5.04], "Ti74": [3.26, 4.99, 6.75], "Ti75": [0.98, 3.74, 1.68], "Ti77": [2.89, 2.05, 11.02], "Ti80": [4.34, -0.23, 6.1], "Ti81": [7.02, 7.51, 2.98], "Ti89": [2.5, 2.21, 7.76], "Ti90": [1.35, 8.4, 5.96], "Ti92": [6.79, 0.75, 9.81], "Ti93": [7.1, 4.29, 3.12], "Ti98": [10.54, 6.21, 7.33], "Ti99": [7.17, 5.65, 6.14], "Ti101": [0.13, 1.17, 6.41], "Ti104": [3.89, 7.31, 4.53], "Ti105": [5.97, 2.93, 8.02], "Ti106": [3.68, 4.31, 2.79], "Si108": [1.56, 5.37, 4.34]}}, {"charge": "+1", "unpaired_electrons": 1, "carriers": "some trapped elsewhere in the film", "lowest_of_the_charges_tried_at_fermi_levels": "unknown, as one charge has no reliable energy", "formation_energy_in_r2scan_ev": 1.68, "correction_included_in_hse06_ev": 0.19, "bonds_of_the_added_Si": "O at 1.63, O at 1.70, O at 1.71, Ti at 2.56 Å", "new_bonds_between_anions": ["O12–Si108 at 1.70 Å", "O23–Si108 at 1.63 Å", "O25–Si108 at 1.70 Å"], "atoms_with_most_spin": [{"atom": "Ti104", "spin": 0.86, "from_the_added_atom_angstrom": 3.0, "bonds": "O at 1.94, O at 2.01, O at 2.01, O at 2.05, O at 2.12, O at 2.17 Å"}, {"atom": "Ti91", "spin": 0.84, "from_the_added_atom_angstrom": 5.7, "bonds": "O at 1.89, O at 2.08, O at 2.09, O at 2.10, O at 2.13, O at 2.15 Å"}, {"atom": "Ti98", "spin": -0.82, "from_the_added_atom_angstrom": 3.6, "bonds": "O at 1.93, O at 1.96, O at 2.08, O at 2.08, O at 2.11, O at 2.32, O at 2.61 Å"}], "other_minima": [{"uncorrected_energy_over_this_in_hse06_ev": 0.16, "unpaired_electrons": 3}, {"uncorrected_energy_over_this_in_hse06_ev": 0.27, "unpaired_electrons": 3}, {"uncorrected_energy_over_this_in_hse06_ev": 0.27, "unpaired_electrons": 1}, {"uncorrected_energy_over_this_in_hse06_ev": 0.38, "unpaired_electrons": 1}, {"uncorrected_energy_over_this_in_hse06_ev": 0.39, "unpaired_electrons": 3}, {"uncorrected_energy_over_this_in_hse06_ev": 0.67, "unpaired_electrons": 3}, {"uncorrected_energy_over_this_in_hse06_ev": 0.7, "unpaired_electrons": 1}, {"uncorrected_energy_over_this_in_hse06_ev": 0.8, "unpaired_electrons": 3}], "unpaired_electrons_tried_in_either_method": [1, 3], "starts": {"HSE06": 11, "r²SCAN": 22}, "largest_force_ev_per_angstrom": 0.035, "relaxed_positions_of_atoms_that_moved_over_0.15_angstrom": {"O1": [3.18, 9.06, 5.48], "O2": [3.8, 8.22, 9.52], "O4": [7.47, 2.37, 3.45], "O6": [6.18, 10.13, 5.63], "O8": [7.95, 7.19, 4.56], "O9": [8.79, 0.29, 4.93], "O11": [5.35, 3.97, 10.0], "O12": [1.63, 5.39, 2.65], "O13": [6.62, 7.24, 6.91], "O15": [3.08, 4.01, 0.98], "O16": [0.81, 0.63, 4.0], "O17": [8.98, 5.22, 6.3], "O18": [6.45, 1.86, 6.81], "O19": [10.3, 7.47, 5.88], "O21": [2.28, 2.96, 3.13], "O23": [1.94, 6.87, 4.85], "O25": [3.07, 4.71, 4.74], "O26": [6.98, 5.87, 2.07], "O30": [3.36, 0.64, 7.61], "O31": [9.68, 4.17, 8.7], "O32": [1.52, 4.88, 6.9], "O33": [2.52, 6.37, 11.04], "O34": [4.02, 6.13, 2.7], "O35": [1.37, 2.1, 0.7], "O36": [4.56, 1.82, 0.84], "O37": [5.21, 1.34, 9.13], "O44": [0.28, 8.79, 4.13], "O45": [6.37, 5.05, 4.61], "O47": [2.74, 3.09, 9.54], "O48": [1.72, 7.62, 7.55], "O50": [8.89, 4.66, 3.51], "O53": [3.94, 3.39, 7.28], "O54": [4.31, 6.59, 6.26], "O55": [10.73, 4.6, 0.26], "O57": [2.78, 0.38, 10.2], "O60": [10.21, 2.73, 2.19], "O61": [2.93, 8.38, 3.1], "O63": [0.94, 8.62, 9.99], "O65": [1.81, 2.03, 5.98], "O66": [6.45, 4.58, 7.35], "O68": [4.81, 9.15, 7.59], "O71": [4.01, 1.08, 4.92], "Ti73": [-0.71, 4.38, 5.03], "Ti74": [3.26, 5.03, 6.77], "Ti75": [1.04, 3.72, 1.65], "Ti77": [2.88, 2.0, 11.01], "Ti80": [4.33, -0.22, 6.11], "Ti81": [7.01, 7.51, 2.97], "Ti83": [4.88, 7.36, 7.96], "Ti88": [4.2, 10.21, 9.14], "Ti89": [2.49, 2.22, 7.76], "Ti90": [1.34, 8.41, 5.95], "Ti92": [6.79, 0.75, 9.81], "Ti93": [7.1, 4.3, 3.1], "Ti98": [10.54, 6.22, 7.33], "Ti99": [7.16, 5.66, 6.11], "Ti104": [3.88, 7.31, 4.51], "Ti105": [5.96, 2.96, 8.06], "Ti106": [3.66, 4.3, 2.82], "Si108": [1.55, 5.37, 4.35]}}, {"charge": "0", "unpaired_electrons": 2, "carriers": "some trapped elsewhere in the film", "lowest_of_the_charges_tried_at_fermi_levels": "unknown, as one charge has no reliable energy", "bonds_of_the_added_Si": "O at 1.63, O at 1.69, O at 1.70, Ti at 2.57 Å", "new_bonds_between_anions": ["O12–Si108 at 1.69 Å", "O23–Si108 at 1.63 Å", "O25–Si108 at 1.70 Å"], "atoms_with_most_spin": [{"atom": "Ti104", "spin": 0.86, "from_the_added_atom_angstrom": 3.0, "bonds": "O at 1.94, O at 2.01, O at 2.01, O at 2.05, O at 2.12, O at 2.16 Å"}, {"atom": "Ti91", "spin": -0.84, "from_the_added_atom_angstrom": 5.7, "bonds": "O at 1.89, O at 2.08, O at 2.09, O at 2.10, O at 2.11, O at 2.15 Å"}, {"atom": "Ti98", "spin": 0.83, "from_the_added_atom_angstrom": 3.6, "bonds": "O at 1.94, O at 1.96, O at 2.06, O at 2.08, O at 2.12, O at 2.37, O at 2.53 Å"}, {"atom": "Ti75", "spin": 0.79, "from_the_added_atom_angstrom": 3.2, "bonds": "O at 1.82, O at 1.97, O at 2.07, O at 2.09, O at 2.11, O at 2.17 Å"}], "other_minima": [{"uncorrected_energy_over_this_in_hse06_ev": 0.22, "unpaired_electrons": 2}, {"uncorrected_energy_over_this_in_hse06_ev": 0.41, "unpaired_electrons": 2}, {"uncorrected_energy_over_this_in_hse06_ev": 0.52, "unpaired_electrons": 2}, {"uncorrected_energy_over_this_in_hse06_ev": 1.53, "unpaired_electrons": 0}, {"uncorrected_energy_over_this_in_hse06_ev": 1.63, "unpaired_electrons": 0}, {"uncorrected_energy_over_this_in_hse06_ev": 1.94, "unpaired_electrons": 0}, {"uncorrected_energy_over_this_in_hse06_ev": 1.98, "unpaired_electrons": 0}], "unpaired_electrons_tried_in_either_method": [0, 2], "starts": {"HSE06": 9, "r²SCAN": 31}, "largest_force_ev_per_angstrom": 0.02, "relaxed_positions_of_atoms_that_moved_over_0.15_angstrom": {"O1": [3.19, 9.07, 5.49], "O2": [3.8, 8.23, 9.53], "O4": [7.45, 2.36, 3.44], "O6": [6.19, 10.14, 5.63], "O8": [7.95, 7.18, 4.58], "O11": [5.34, 3.96, 10.0], "O12": [1.68, 5.47, 2.67], "O13": [6.61, 7.24, 6.91], "O15": [3.14, 4.02, 0.99], "O16": [0.82, 0.61, 4.06], "O17": [8.98, 5.22, 6.28], "O18": [6.47, 1.87, 6.8], "O19": [10.3, 7.47, 5.91], "O21": [2.31, 2.96, 3.15], "O23": [1.96, 6.88, 4.9], "O25": [3.07, 4.73, 4.76], "O26": [6.99, 5.87, 2.06], "O30": [3.37, 0.64, 7.61], "O31": [9.68, 4.2, 8.67], "O32": [1.51, 4.88, 6.92], "O33": [2.51, 6.37, 11.07], "O34": [4.07, 6.13, 2.73], "O35": [1.39, 1.99, 0.74], "O36": [4.55, 1.8, 0.86], "O37": [5.23, 1.34, 9.13], "O39": [0.7, 5.99, 9.27], "O43": [9.76, 7.11, 0.08], "O44": [0.27, 8.78, 4.15], "O45": [6.36, 5.06, 4.61], "O46": [0.64, 10.2, 1.29], "O47": [2.71, 3.08, 9.56], "O48": [1.73, 7.63, 7.58], "O50": [8.87, 4.65, 3.5], "O53": [3.94, 3.4, 7.29], "O54": [4.31, 6.59, 6.28], "O55": [10.62, 4.56, 0.25], "O57": [2.79, 0.38, 10.2], "O60": [10.15, 2.64, 2.24], "O63": [0.94, 8.62, 10.02], "O65": [1.81, 2.04, 5.99], "O66": [6.45, 4.58, 7.34], "O68": [4.82, 9.15, 7.6], "O71": [4.02, 1.09, 4.94], "Ti73": [-0.71, 4.39, 5.01], "Ti74": [3.25, 5.03, 6.78], "Ti75": [1.09, 3.72, 1.64], "Ti77": [2.86, 1.99, 11.03], "Ti80": [4.33, -0.22, 6.12], "Ti81": [7.01, 7.49, 2.98], "Ti83": [4.88, 7.36, 7.98], "Ti88": [4.22, 10.22, 9.14], "Ti89": [2.48, 2.22, 7.77], "Ti90": [1.34, 8.4, 5.98], "Ti91": [3.68, 4.8, 10.32], "Ti92": [6.81, 0.76, 9.81], "Ti93": [7.08, 4.29, 3.09], "Ti97": [10.55, 8.66, 0.17], "Ti98": [10.52, 6.19, 7.36], "Ti99": [7.17, 5.67, 6.1], "Ti104": [3.88, 7.31, 4.53], "Ti105": [5.96, 2.97, 8.05], "Ti106": [3.67, 4.31, 2.82], "Si108": [1.56, 5.39, 4.36]}}, {"charge": "−1", "unpaired_electrons": 1, "carriers": "some trapped elsewhere in the film", "lowest_of_the_charges_tried_at_fermi_levels": "unknown, as one charge has no reliable energy", "correction_included_in_hse06_ev": 0.11, "bonds_of_the_added_Si": "O at 1.64, O at 1.69, O at 1.71, Ti at 2.57 Å", "new_bonds_between_anions": ["O12–Si108 at 1.69 Å", "O23–Si108 at 1.64 Å", "O25–Si108 at 1.70 Å"], "atoms_with_most_spin": [{"atom": "Ti104", "spin": 0.87, "from_the_added_atom_angstrom": 3.0, "bonds": "O at 1.94, O at 2.00, O at 2.02, O at 2.04, O at 2.14, O at 2.16, O at 2.69 Å"}, {"atom": "Ti91", "spin": -0.84, "from_the_added_atom_angstrom": 5.7, "bonds": "O at 1.88, O at 2.08, O at 2.10, O at 2.11, O at 2.11, O at 2.13 Å"}, {"atom": "Ti98", "spin": -0.84, "from_the_added_atom_angstrom": 3.6, "bonds": "O at 1.94, O at 1.96, O at 2.07, O at 2.09, O at 2.10, O at 2.41, O at 2.53 Å"}, {"atom": "Ti75", "spin": 0.79, "from_the_added_atom_angstrom": 3.2, "bonds": "O at 1.82, O at 1.97, O at 2.07, O at 2.08, O at 2.11, O at 2.18 Å"}], "other_minima": [{"uncorrected_energy_over_this_in_hse06_ev": 0.2, "unpaired_electrons": 1}, {"uncorrected_energy_over_this_in_hse06_ev": 0.42, "unpaired_electrons": 1}, {"uncorrected_energy_over_this_in_hse06_ev": 0.57, "unpaired_electrons": 1}], "unpaired_electrons_tried_in_either_method": [1], "starts": {"HSE06": 5, "r²SCAN": 24}, "largest_force_ev_per_angstrom": 0.033, "relaxed_positions_of_atoms_that_moved_over_0.15_angstrom": {"O1": [3.21, 9.08, 5.48], "O2": [3.8, 8.24, 9.54], "O6": [6.19, 10.14, 5.63], "O8": [7.97, 7.19, 4.61], "O11": [5.36, 4.0, 9.98], "O12": [1.69, 5.48, 2.67], "O13": [6.6, 7.25, 6.93], "O15": [3.15, 4.02, 0.99], "O16": [0.85, 0.62, 4.06], "O17": [8.99, 5.23, 6.27], "O18": [6.47, 1.85, 6.83], "O21": [2.29, 2.97, 3.17], "O23": [1.96, 6.9, 4.91], "O25": [3.08, 4.75, 4.76], "O26": [7.02, 5.91, 2.0], "O30": [3.37, 0.66, 7.63], "O31": [9.69, 4.2, 8.67], "O32": [1.53, 4.89, 6.94], "O33": [2.51, 6.37, 11.07], "O34": [4.08, 6.14, 2.72], "O35": [1.41, 2.0, 0.77], "O36": [4.56, 1.8, 0.87], "O37": [5.22, 1.35, 9.16], "O39": [0.7, 6.0, 9.26], "O45": [6.31, 5.17, 4.61], "O46": [0.68, 10.2, 1.29], "O47": [2.73, 3.09, 9.57], "O48": [1.76, 7.66, 7.58], "O50": [8.88, 4.66, 3.52], "O53": [3.95, 3.42, 7.3], "O54": [4.3, 6.61, 6.29], "O55": [10.64, 4.56, 0.23], "O57": [2.79, 0.38, 10.22], "O60": [10.14, 2.64, 2.23], "O62": [1.09, 7.94, 1.72], "O63": [0.95, 8.62, 10.02], "O65": [1.82, 2.06, 5.99], "O66": [6.48, 4.57, 7.32], "O68": [4.82, 9.17, 7.61], "O71": [4.04, 1.13, 4.97], "Ti73": [-0.71, 4.38, 4.99], "Ti74": [3.26, 5.04, 6.79], "Ti75": [1.09, 3.73, 1.65], "Ti77": [2.89, 1.99, 11.05], "Ti80": [4.35, -0.21, 6.13], "Ti81": [7.04, 7.44, 2.98], "Ti83": [4.87, 7.38, 7.99], "Ti89": [2.49, 2.24, 7.78], "Ti90": [1.35, 8.41, 5.99], "Ti91": [3.7, 4.8, 10.32], "Ti92": [6.8, 0.77, 9.84], "Ti93": [7.02, 4.25, 3.08], "Ti97": [10.57, 8.67, 0.18], "Ti98": [10.52, 6.2, 7.35], "Ti99": [7.17, 5.71, 6.05], "Ti104": [3.9, 7.3, 4.53], "Ti105": [5.98, 3.01, 8.07], "Ti106": [3.67, 4.32, 2.83], "Si108": [1.56, 5.41, 4.36]}}, {"charge": "−2", "unpaired_electrons": 2, "carriers": "some trapped elsewhere in the film", "lowest_of_the_charges_tried_at_fermi_levels": "unknown, as one charge has no reliable energy", "bonds_of_the_added_Si": "O at 1.64, O at 1.69, O at 1.70, Ti at 2.56 Å", "new_bonds_between_anions": ["O12–Si108 at 1.69 Å", "O23–Si108 at 1.64 Å", "O25–Si108 at 1.70 Å"], "atoms_with_most_spin": [{"atom": "Ti104", "spin": 0.87, "from_the_added_atom_angstrom": 3.0, "bonds": "O at 1.92, O at 2.02, O at 2.02, O at 2.05, O at 2.13, O at 2.16 Å"}, {"atom": "Ti98", "spin": 0.85, "from_the_added_atom_angstrom": 3.6, "bonds": "O at 1.95, O at 1.96, O at 2.06, O at 2.07, O at 2.11, O at 2.37, O at 2.53 Å"}, {"atom": "Ti91", "spin": -0.84, "from_the_added_atom_angstrom": 5.7, "bonds": "O at 1.88, O at 2.06, O at 2.10, O at 2.10, O at 2.11, O at 2.15 Å"}, {"atom": "Ti83", "spin": -0.84, "from_the_added_atom_angstrom": 5.3, "bonds": "O at 1.95, O at 2.01, O at 2.01, O at 2.08, O at 2.10, O at 2.13 Å"}], "other_minima": [{"uncorrected_energy_over_this_in_hse06_ev": 0.32, "unpaired_electrons": 2}], "unpaired_electrons_tried_in_either_method": [0, 2], "starts": {"HSE06": 3, "r²SCAN": 21}, "largest_force_ev_per_angstrom": 0.034, "relaxed_positions_of_atoms_that_moved_over_0.15_angstrom": {"O1": [3.23, 9.04, 5.52], "O2": [3.79, 8.27, 9.56], "O6": [6.2, 10.14, 5.59], "O8": [7.98, 7.2, 4.58], "O11": [5.35, 4.01, 9.96], "O12": [1.69, 5.48, 2.65], "O13": [6.67, 7.26, 6.91], "O15": [3.14, 4.02, 0.99], "O16": [0.85, 0.61, 4.05], "O17": [8.99, 5.24, 6.27], "O18": [6.46, 1.85, 6.82], "O21": [2.29, 2.95, 3.15], "O23": [1.96, 6.88, 4.9], "O25": [3.05, 4.71, 4.74], "O26": [7.02, 5.92, 1.97], "O30": [3.35, 0.67, 7.62], "O31": [9.68, 4.2, 8.66], "O32": [1.47, 4.88, 6.88], "O33": [2.51, 6.37, 11.07], "O34": [4.08, 6.13, 2.72], "O35": [1.4, 2.0, 0.75], "O36": [4.56, 1.8, 0.85], "O37": [5.22, 1.37, 9.15], "O39": [0.71, 5.99, 9.26], "O40": [3.52, 5.87, 8.57], "O45": [6.31, 5.18, 4.6], "O46": [0.68, 10.21, 1.28], "O47": [2.71, 3.09, 9.56], "O48": [1.73, 7.64, 7.57], "O50": [8.88, 4.67, 3.52], "O53": [3.94, 3.41, 7.29], "O54": [4.29, 6.53, 6.26], "O55": [10.64, 4.56, 0.23], "O60": [10.14, 2.64, 2.21], "O63": [0.95, 8.6, 10.01], "O65": [1.81, 2.06, 5.98], "O66": [6.48, 4.58, 7.32], "O71": [4.02, 1.1, 4.99], "Ti73": [-0.71, 4.39, 4.99], "Ti74": [3.23, 5.04, 6.8], "Ti75": [1.1, 3.73, 1.63], "Ti77": [2.87, 1.99, 11.04], "Ti80": [4.36, -0.24, 6.16], "Ti81": [7.04, 7.45, 2.95], "Ti83": [4.9, 7.35, 8.0], "Ti89": [2.48, 2.24, 7.77], "Ti90": [1.35, 8.4, 5.98], "Ti92": [6.8, 0.78, 9.82], "Ti93": [7.01, 4.26, 3.08], "Ti96": [2.72, 7.02, 1.68], "Ti97": [10.58, 8.67, 0.17], "Ti98": [10.52, 6.2, 7.35], "Ti99": [7.18, 5.72, 6.05], "Ti104": [3.91, 7.28, 4.54], "Ti105": [5.97, 3.02, 8.06], "Ti106": [3.67, 4.31, 2.83], "Si108": [1.55, 5.4, 4.34]}}]}